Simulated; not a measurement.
{"formula": "Ta2O5", "space_group": "Pbam", "property": "electronic permittivity and Born charges", "method": {"name": "HSE06 perturbation theory, with the ions held, on the structure from r²SCAN", "program": "dft", "known_error": "In our tests of HSE06 on 19 crystals without moments, the electronic permittivity was typically 2% from the measured one, and at worst 35% too low."}, "notes": ["The indices and the reflectance, at normal incidence, hold well below the gap and above the vibrations, and the polarisability is by Clausius and Mossotti's relation. A single permittivity is a mean over directions, and the single index and the reflectance follow from the mean electronic permittivity. The principal indices are listed lowest first, and the birefringence is their spread.", "Tensors have x along a and y in the plane of a and b, and a Born tensor is that of the atom at its site's listed position, with a row for each direction of the field. An element's sites are numbered in the structure's order.", "The structure's stability wasn't tested in HSE06.", "The values leave out spin–orbit coupling.", "The remaining notes are on the crystal's structure and ground state.", "In a wide-gap oxide of Ti, V, Nb, Ta, Mo or W, the gap in r²SCAN is typically 0 to 15% below the measured edge of absorption, by our tests."], "caution": "The crystal's structure or ground state is in some doubt; see the notes after the results.", "structure": {"cell": {"a": 5.603, "b": 12.125, "c": 3.563}, "sites": [["Ta", "4g", 0.1471, 0.1424, 0], ["O", "2a", 0, 0, 0], ["O", "4g", -0.1177, 0.2281, 0], ["O", "4h", 0.2364, 0.618, 0.5]], "relaxed_in": "r²SCAN", "starting_structure": "a calculated one from the Materials Project"}, "values": {"electronic_permittivity": 3.42, "refractive_index": 1.85, "principal_refractive_indices": [1.732, 1.896, 1.912], "birefringence": 0.18, "reflectance_below_the_gap": 0.089, "electronic_polarisability_Å3_per_formula_unit": 12.9, "electronic_permittivity_tensor": [[3.0, 0, 0], [0, 3.59, 0], [0, 0, 3.66]], "born_charges_e": [{"site": "Ta", "mean": 6.28, "tensor": [[4.99, 1.07, 0], [1.31, 6.97, 0], [0, 0, 6.87]]}, {"site": "O1", "mean": -2.76, "tensor": [[-1.18, -1.21, 0], [-2.29, -5.85, 0], [0, 0, -1.26]]}, {"site": "O2", "mean": -2.36, "tensor": [[-3.26, 2.16, 0], [2.16, -2.84, 0], [0, 0, -0.98]]}, {"site": "O3", "mean": -2.54, "tensor": [[-1.14, 0.2, 0], [0.28, -1.21, 0], [0, 0, -5.26]]}]}, "measured": ["Measured on Ta2O5 (phase not stated): electronic permittivity 4.84 (refractive index squared).", "Measured on Ta2O5 (phase not stated): electronic permittivity 4.84 (from refractive index squared).", "Measured on Ta2O5 (phase not stated): refractive index 2.24 (single crystal, at 514.5 nm).", "Measured on Ta2O5 (phase not stated): refractive index 2.28 (at 400 nm)."], "ground_state": {"method": "r²SCAN", "program": "dft", "energy_above_hull_meV_per_atom": 114, "magnetic_order": "none"}, "notes_on_the_results": {"notes": ["The remaining notes are on the crystal's structure and ground state.", "The crystal's relaxation moved far from the starting structure.", "The crystal lies 114 meV per atom above another structure of this formula, one built by analogy with a form of Nb₂O₅, in space group C2/c.", "Another structure of this formula, one from the Materials Project in space group C2/m, lies 101 meV per atom below the crystal."]}, "run_times": {"this_property": ["HSE06 single point (14 atoms, 12 k-points): 7 s on 16 vCPUs (AMD EPYC).", "HSE06 DFPT permittivity and Born charges with their ground state (14 atoms, 12 k-points, further k-points of its own for the field's response): 32 s on 16 vCPUs (AMD EPYC).", "Together these used 10 vCPU-minutes."]}}